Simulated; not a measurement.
{"formula": "Zr4ZnC2", "space_group": "Cmcm", "property": "plasma frequency and Fermi velocity", "method": {"name": "r²SCAN", "program": "The DFT code and BoltzTraP2 26.3.1", "known_error": "In our tests on 28 metals, its plasma frequencies missed the measured ones by 13% in the median and were mostly too high, most of all in the magnets Fe and FeSn, at 1.7 and 2.6 times the measured."}, "notes": ["BoltzTraP2 interpolated the bands from 420 irreducible k-points. The sums over the Fermi surface are at 300 K, without spin–orbit coupling. The plasma frequency is Drude's, unscreened. All electrons are taken to have one mean free path λ, which isn't calculated. Correlations that make electrons heavier are left out."], "values": {"plasma_frequency_eV": 2.92, "rms_fermi_velocity_1e5_m_per_s": 3.39, "resistivity_times_mean_free_path_1e-16_ohm_m2": 20.6, "lowest_plasma_frequency_eV": 2.19, "highest_plasma_frequency_eV": 3.9, "resistivity_times_mean_free_path_along_best_axis_1e-16_ohm_m2": 12.1, "resistivity_times_mean_free_path_along_worst_axis_1e-16_ohm_m2": 34.6}, "structure": {"cell": {"a": 3.415, "b": 11.327, "c": 11.9}, "sites": [["Zr", "4a", 0, 0, 0], ["Zr", "4c", 0, 0.4269, 0.25], ["Zr", "8f", 0, 0.2615, 0.6072], ["Zn", "4c", 0, 0.1121, 0.25], ["C", "8f", 0, 0.3635, 0.0596]], "relaxed_in": "r²SCAN", "starting_structure": "a calculated one from the Alexandria database"}, "ground_state": {"method": "r²SCAN", "program": "dft", "energy_above_hull_meV_per_atom": 33, "magnetic_order": "none"}, "notes_on_the_results": {"notes": ["The plasma frequency is 3.90 eV along a, 2.36 along b and 2.19 along c, with a root mean square of 2.92. On their own k-mesh, these sums have 0.47 states per eV and atom at the Fermi level.", "The resistivity times λ is 12.1 × 10⁻¹⁶ Ω m² along a, 29.6 along b and 34.6 along c, with a harmonic mean of 20.6."]}, "run_times": {"this_property": ["r²SCAN single point with band energies, 5 runs (14 atoms, 192 k-points): from 11 s (bands at 68 k-points) to 31 s (bands at 320 k-points) on 16 vCPUs (AMD EPYC), summing to 1.9 min.", "BoltzTraP2, band interpolation and Boltzmann transport, 3 runs (14 atoms, 8 bands): from 4 s (68 irreducible k-points) to 5 s (420 irreducible k-points) on 4 vCPUs (AMD EPYC), summing to 13 s.", "Together these used 30 vCPU-minutes."]}}